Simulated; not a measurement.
{"formula": "Sc3AuC2", "space_group": "P6_3/mmc", "property": "elastic stiffness", "method": {"name": "r²SCAN, from the stresses under strains of about 1% with the atoms relaxed, at 0 K", "program": "dft", "known_error": "In our tests of r²SCAN on semiconductors and insulators without moments, the bulk modulus was typically 6% from the measured one (167 crystals), and the shear modulus 4%, mostly too high (57). The strained cells have tetrahedra with Blöchl's correction."}, "notes": ["The constants are the independent ones, in Voigt's notation, with x along a and y in the plane of a and b.", "The first three moduli are a polycrystal's, as Hill's means of Reuss's and Voigt's bounds, and they give the sound speeds and the Debye temperature. The hydrostatic bulk modulus is a single crystal's, in the limit of zero pressure. The minimum conductivity is Cahill's estimate of what vibrations alone would carry in the same solid fully disordered, at high temperature, and isn't the crystal's.", "An elastically stable crystal can still have unstable vibrations.", "The values leave out spin–orbit coupling.", "The remaining notes are on the crystal's structure and ground state.", "In an intermetallic compound, boride, carbide or silicide of a transition metal, the gap in r²SCAN can be too wide as well as too narrow."], "structure": {"cell": {"a": 3.382, "c": 18.927}, "sites": [["Sc", "2a", 0, 0, 0], ["Sc", "4f", "1/3", "2/3", 0.1312], ["Au", "2b", 0, 0, 0.25], ["C", "4f", "1/3", "2/3", 0.5762]], "relaxed_in": "r²SCAN", "starting_structure": "a calculated one from the Open Quantum Materials Database"}, "values": {"bulk_modulus_GPa": 113, "shear_modulus_GPa": 59.6, "young_modulus_GPa": 152, "poisson_ratio": 0.28, "elastically_stable": true, "elastic_constants_GPa": {"C11": 213, "C12": 75.1, "C13": 65.2, "C33": 185, "C44": 48.8}, "density_g_per_cm3": 6.31, "hydrostatic_bulk_modulus_GPa": 113, "bulk_modulus_bounds_GPa": [113, 114], "shear_modulus_bounds_GPa": [58.7, 60.4], "universal_anisotropy_index": 0.15, "bulk_over_shear_modulus": 1.9, "young_moduli_along_x_y_z_GPa": [176, 176, 156], "linear_compressibilities_along_x_y_z_per_TPa": [2.67, 2.67, 3.52], "longitudinal_sound_speed_km_per_s": 5.53, "transverse_sound_speed_km_per_s": 3.07, "mean_sound_speed_km_per_s": 3.42, "debye_temperature_K": 408, "minimum_lattice_thermal_conductivity_W_per_m_K": 1.0}, "ground_state": {"method": "r²SCAN", "program": "dft", "energy_above_hull_meV_per_atom": 8, "magnetic_order": "none"}, "notes_on_the_results": {"notes": ["The remaining notes are on the crystal's structure and ground state.", "Spin–orbit coupling takes the ground state's density of states at the Fermi level from 0.00 to 0.12 per eV per atom."]}, "run_times": {"this_property": ["r²SCAN relaxation in a fixed cell for the elastic constants, 4 runs (12 atoms, 1,600 k-points, 4 steps): 10 to 56 s each on 16 vCPUs (AMD EPYC), summing to 2.2 min."]}}